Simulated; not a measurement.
{"material": "amorphous Al₇₉Hf₂₁ oxynitride with 46% N", "nominal_atomic_percent": {"Al": 34.28, "Hf": 9.11, "N": 26.04, "O": 30.57}, "how_its_cells_were_made": "The learned potential PET-MAD-S 1.6 cooled 6 melts of about 98 atoms (starting temperature 3800 to 4500 K) at 84 to 99 K/ps, with its pressure corrected to DFT's, to 45% of their starting temperature, and then to 300 K in a few ps. VASP, in r²SCAN+rVV10 without spin, then relaxed each glass's atoms and volume at 0 K. Springs kept the hot anions from pairing. So fast a quench leaves more disorder than a real glass has, and the composition may really crystallise or unmix.", "cell": "Number 4 of 6. One cell's values scatter about the glass's.", "atoms_in_the_cell": {"Al": 34, "Hf": 9, "N": 26, "O": 30}, "structure": {"method": "A learned potential's quench, last relaxed in r²SCAN+rVV10 by our DFT code.", "cubic_cell_side_angstrom": 10.417, "positions_angstrom": {"Al": [[0.05, 0.16, 0.74], [2.5, 1.71, 10.0], [7.47, 9.29, 7.75], [7.86, 1.54, 9.21], [0.49, 3.4, 8.62], [1.68, 2.14, 2.53], [4.49, 6.91, 6.87], [3.52, 4.31, 8.22], [10.32, 8.3, 6.22], [9.72, 0.76, 6.87], [4.3, 3.41, 3.38], [4.66, 9.17, 2.48], [9.97, 5.36, 0.85], [2.69, 9.11, 10.17], [2.59, 7.0, 2.21], [5.86, 9.76, 10.01], [8.24, 4.99, 3.65], [3.79, 4.09, 0.98], [9.6, 6.02, 8.12], [8.41, 4.01, 6.91], [7.35, 7.6, 3.09], [0.7, 7.47, 0.11], [0.21, 6.76, 3.69], [7.91, 7.37, 10.42], [3.61, 0.84, 4.7], [6.01, 9.89, 5.15], [7.86, 2.08, 4.47], [2.29, 2.05, 7.08], [2.13, 7.07, 7.76], [2.88, 8.42, 4.95], [4.95, 6.28, 3.78], [2.64, 5.02, 5.31], [3.97, 9.79, 7.64], [6.84, 4.74, 1.44]], "Hf": [[4.34, 6.81, 10.21], [0.37, 10.3, 4.23], [0.2, 3.44, 5.2], [9.36, 2.62, 1.5], [5.82, 1.85, 0.99], [7.93, 10.28, 2.15], [7.57, 6.8, 5.94], [5.79, 1.64, 7.28], [6.32, 4.59, 8.82]], "N": [[9.55, 6.62, 9.92], [8.76, 6.7, 4.17], [8.4, 3.81, 5.04], [4.29, 9.57, 4.31], [1.94, 1.0, 3.97], [5.83, 10.21, 1.39], [8.51, 8.34, 6.63], [3.71, 1.02, 6.62], [7.81, 5.64, 7.58], [2.32, 7.23, 9.58], [0.77, 6.56, 1.83], [8.78, 0.96, 0.28], [3.2, 8.3, 6.8], [0.92, 8.25, 4.59], [7.51, 2.86, 7.94], [3.3, 8.51, 1.41], [9.92, 10.23, 2.46], [6.05, 1.05, 9.36], [4.32, 4.79, 9.79], [5.84, 9.72, 7.02], [3.07, 5.65, 6.99], [2.3, 3.02, 8.68], [1.15, 1.62, 0.85], [7.64, 1.88, 2.65], [8.67, 4.62, 1.91], [10.19, 4.42, 7.29]], "O": [[4.22, 4.74, 4.46], [7.23, 8.7, 9.44], [0.95, 5.27, 4.59], [5.59, 6.86, 5.45], [4.68, 1.83, 3.75], [9.44, 1.36, 5.18], [0.45, 1.94, 7.4], [6.64, 6.09, 0.22], [5.01, 3.57, 7.54], [6.6, 5.55, 3.17], [0.15, 2.93, 3.16], [8.46, 0.35, 7.96], [5.58, 7.65, 2.79], [6.97, 3.45, 0.1], [7.25, 9.28, 3.94], [3.18, 6.93, 3.97], [2.79, 3.52, 2.43], [3.92, 2.25, 0.5], [5.35, 3.76, 1.95], [6.66, 1.21, 5.44], [3.78, 5.83, 1.62], [8.05, 8.12, 1.58], [0.8, 9.21, 10.4], [2.16, 3.3, 5.74], [5.38, 6.56, 8.32], [2.78, 0.17, 9.13], [10.23, 3.87, 10.25], [0.4, 9.95, 6.43], [0.41, 7.12, 7.4], [4.47, 8.87, 9.39]]}}, "density": {"method": "The volume that VASP's r²SCAN+rVV10 gave after the learned potential's quench.", "known_error": "It was 4% from the measured density (root mean square) in 45 oxide glasses and dense films.", "g_per_cm3": 4.95}, "thermal_conductivity": {"method": "Calculated by the harmonic theory of Allen and Feldman, in r²SCAN+rVV10 without spin, by our plane-wave PAW DFT code. That relaxed the cell's atoms again at its volume, to 0.003 eV/Å, and found its force constants by perturbation theory, at 500 eV and Γ. They were interpolated to 4×4×4 wavevectors, with the long-ranged forces of the Born charges. A mode's diffusivity sums its couplings to the others by the heat flux, and we gave that sum's delta function a Gaussian's standard deviation of 1.5 meV, which is four spacings of the lower half of the modes. The modes have Bose–Einstein statistics, and the structure is frozen at every temperature. Anharmonicity, the long free paths of sound waves, any electrons' heat and a film's interfaces are left out.", "known_error": "It usually reads low, and it failed its check on films. For about 55 bulk oxide glasses at room temperature, it gave a median 0.8 of the measured value, and 0.65 to 1.1 for eight in ten. About a quarter of those were measured as diffusivities, which we multiplied by our own heat capacities. For 19 oxide and nitride films the median was 0.8 too, but that range was 0.5 to 1.6, and it predicted the changes between one laboratory's films no better than assuming none. In–Zn and In–Ga–Zn oxides read 0.45 to 0.75, and no oxide of Hf or Zr could be checked. Other temperatures are nearly unchecked, and the cold values can be much lower still, as Si₃N₄'s was at 100 K.", "at_300_k_w_per_m_k": 1.04, "along_x_y_and_z_at_300_k_w_per_m_k": [0.991, 1.09, 1.05], "by_temperature_w_per_m_k": {"100 K": 0.371, "150 K": 0.605, "200 K": 0.794, "250 K": 0.937, "300 K": 1.04, "400 K": 1.18, "500 K": 1.26, "600 K": 1.31}}, "dielectric_response": {"method": "Perturbation theory in r²SCAN+rVV10 by our DFT code, on a shifted 2×2×2 mesh, with the ions' part from the harmonic modes at Γ. One soft mode can dominate that part in a cell.", "known_error": "These weren't themselves checked against measurements. In 356 oxide cells both constants were a median 2% above those of a method in VASP, whose static constant erred by about 25% against measured oxides. That one was 1.6 to 1.8 times too high for five of nine films with much La or Zr, and only 0.4 to 0.6 of the four highest measured constants, those of Nb₂O₅, SrTa₂O₆, LaLuO₃ and a bismuth borate.", "electronic_dielectric_constant": 4.07, "static_dielectric_constant": 13.1, "mean_born_charges_e": {"Al": 2.71, "Hf": 4.39, "N": -2.54, "O": -2.19}}, "run_times": ["r²SCAN+rVV10 relaxation, perturbation theory with a field and Allen–Feldman sums in our DFT code (99 atoms): 406 s on 16 vCPUs (AMD EPYC)."]}